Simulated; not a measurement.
{"formula": "Cs2CdCrCl6", "space_group": "I4/mmm", "property": "band gap", "method": {"name": "HSE06, without phonons or spin–orbit coupling", "program": "dft", "known_error": "In our tests on 44 magnetic insulators of 3d metals, HSE06 missed the measured gap, mostly an edge of absorption, by 0.7 eV on average, and was usually too wide."}, "notes": ["The least direct gap is taken within one spin.", "Coordinates of k are in the reciprocal axes of the conventional cell.", "The remaining notes are on the crystal's structure and ground state.", "r²SCAN+U+rVV10 can choose the wrong magnetic order, or give one to a crystal that really has none.", "With a U, an order of the d orbitals can distort a crystal far more than it really does."], "caution": "The crystal's structure or ground state is in some doubt; see the notes after the results.", "structure": {"cell": {"a": 7.211, "c": 10.519}, "sites": [["Cs", "4d", 0, 0.5, 0.25], ["Cd", "2a", 0, 0, 0], ["Cr", "2b", 0, 0, 0.5], ["Cl", "4e", 0, 0, 0.2383], ["Cl", "8h", 0.2638, 0.2638, 0]], "relaxed_in": "r²SCAN+U+rVV10 (U = 1 eV on Cr)", "starting_structure": "a calculated one from the Alexandria database"}, "values": {"band_gap_eV": 2.16, "gap_type": "indirect", "valence_top_at": "Γ", "conduction_bottom_at": "zone-boundary point k = (0.5, 0.5, 0.5)", "least_direct_gap_eV": 2.52, "least_direct_gap_at": "zone-boundary point k = (0.5, 0.5, 0.5)", "sizes_of_the_largest_moments_within_atomic_spheres_μB": {"Cr": 3.46}}, "ground_state": {"method": "r²SCAN+U+rVV10", "program": "dft", "energy_above_hull_meV_per_atom": 7, "band_gap_eV": 0.8, "magnetic_order": "ferromagnetic"}, "notes_on_the_results": {"notes": ["Both edges belong to the majority spin.", "The remaining notes are on the crystal's structure and ground state.", "The crystal's relaxation began in space group Fm-3m with 10 atoms in the primitive cell, and didn't keep that symmetry.", "The gap depends on the magnetic order: on the k-points of the final runs in r²SCAN+U+rVV10, an order with opposed spins at +6.3 meV per Cr has a gap about 0.4 eV wider than the given order's."]}, "run_times": {"this_property": ["HSE06 single point with band energies (10 atoms, 3×3×3 k-mesh, bands at 4 k-points, spin-polarised): 12 s on 16 vCPUs (AMD EPYC)."]}}